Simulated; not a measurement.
{"formula": "V9O17", "space_group": "P-1", "property": "band gap", "method": {"name": "HSE06, without phonons or spin–orbit coupling", "program": "dft", "known_error": "In our tests on seven magnetic oxides of Ti or V, HSE06's gap was 0.9 to 2.2 eV wider than the measured one."}, "notes": ["Those differ slightly, which adds to the error of any difference between the runs, and can by itself fail a check.", "The least direct gap is taken within one spin.", "HSE06's band edges were sought on its k-mesh, at points where the ground state's bands lie at or near their edges, and where its own levels pointed to a narrower gap. So a place that symmetry doesn't fix is usually taken from those bands, and is only rough.", "HSE06 can hold up moments and open a false gap in a compound that is really a metal, as many with one d electron or a mixed valence are.", "Coordinates of k are in the reciprocal axes of the conventional cell.", "The remaining notes are on the crystal's structure and ground state.", "r²SCAN+U can choose the wrong magnetic order, or give one to a crystal that really has none."], "caution": "The crystal's structure or ground state is in some doubt; see the notes after the results.", "values": {"band_gap_eV": 0.88, "gap_type": "indirect", "valence_top_at": "near k = (0.32, −0.48, 0.12)", "conduction_bottom_at": "Γ", "least_direct_gap_eV": 1.04, "least_direct_gap_at": "near k = (0.5, 0, −0.17)", "sizes_of_the_largest_moments_within_atomic_spheres_μB": {"V": 1.42}}, "structure": {"cell": {"a": 5.438, "b": 6.946, "c": 14.538, "alpha": 95.64, "beta": 89.9, "gamma": 107.31}, "sites": [["V", "1a", 0, 0, 0], ["V", "1c", 0, 0.5, 0], ["V", "2i", 0.1487, 0.3924, 0.7755], ["V", "2i", 0.149, 0.8928, 0.7753], ["V", "2i", 0.2718, 0.9038, 0.3339], ["V", "2i", 0.2721, 0.4173, 0.3437], ["V", "2i", 0.302, 0.8059, 0.5467], ["V", "2i", 0.2913, 0.3028, 0.542], ["V", "2i", 0.4252, 0.7995, 0.1075], ["V", "2i", 0.4159, 0.3022, 0.1198], ["O", "2i", 0.0348, 0.816, 0.4579], ["O", "2i", 0.0607, 0.6374, 0.1263], ["O", "2i", 0.0434, 0.1066, 0.7262], ["O", "2i", 0.1057, 0.7582, 0.6384], ["O", "2i", 0.1227, 0.2927, 0.0357], ["O", "2i", 0.1348, 0.6185, 0.3071], ["O", "2i", 0.2077, 0.2719, 0.2198], ["O", "2i", 0.2201, 0.0294, 0.8981], ["O", "2i", 0.3017, 0.546, 0.4815], ["O", "2i", 0.2842, 0.6793, 0.8041], ["O", "2i", 0.2966, 0.0116, 0.0813], ["O", "2i", 0.3551, 0.1878, 0.4054], ["O", "2i", 0.3592, 0.6672, 0.9885], ["O", "2i", 0.3741, 0.4377, 0.6605], ["O", "2i", 0.4616, 0.1037, 0.5716], ["O", "2i", 0.456, 0.398, 0.846], ["O", "2i", 0.4788, 0.9468, 0.2444]], "relaxed_in": "r²SCAN+U (U = 1 eV on V)", "starting_structure": "a calculated one from the Materials Project"}, "ground_state": {"method": "r²SCAN+U", "program": "dft", "energy_above_hull_meV_per_atom": 3, "band_gap_eV": 0.06, "magnetic_order": "ferromagnetic", "kind_of_order_is_decided_in_this_method": false}, "notes_on_the_results": {"notes": ["Both edges belong to the majority spin.", "The remaining notes are on the crystal's structure and ground state.", "The magnetic order is undecided, since the lowest states are too close to rank with confidence."]}, "run_times": {"this_property": ["HSE06 single point with band energies, 3 runs (52 atoms, 18 k-points, spin-polarised): from 3.3 min (bands at 2 k-points) to 4.2 min (bands at 15 k-points) on 32 vCPUs (AMD EPYC), summing to 11 min.", "PBEsol+U single point, 2 runs (52 atoms, 6 k-points, spin-polarised): 20 to 44 s each on 4 vCPUs (AMD EPYC).", "PBEsol+U search for the lowest filling of the orbitals (52 atoms, 6 k-points, spin-polarised, light settings): 5.4 min on 16 vCPUs (AMD EPYC).", "HSE06 single point with band energies (52 atoms, 18 k-points, bands at 2 k-points, spin-polarised): 14 min on 32 vCPUs (AMD EPYC).", "Together these used 15 vCPU-hours."]}}